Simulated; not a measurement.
{"fragment": "NH3", "formula": "H3N", "face": "HfSi(210)", "about": "Part of a network of reactions for the thermal atomic layer deposition of HfSi on itself. The slab was cut from the crystal at rev-vdW-DF2's lattice (a = 6.878, b = 3.778, c = 5.234 Å), and is 6.0 Å thick, with its lowest 42% of atoms held and Si outermost. In rev-vdW-DF2 it had the lowest surface energy of 39 endings of 9 low-index faces that aren't polar, each in its smallest cell, at chemical potentials midway between those of the film's equilibria with its two neighbouring solids. In rev-vdW-DF2's tests of this slab with Cl, CO and an adatom, a finer k-mesh than the energies' moved an energy of adsorption by up to 0.004 eV (0.2%), a wider cell (where the site was the same) by 0.009 eV (0.5%), and more held layers by 0.07 eV (4.1%), where the percentages are of those energies' mean size.", "method": "Plane-wave PAW DFT. rev-vdW-DF2 made the structures and vibrations, from starts that learned potentials proposed, and r²SCAN+rVV10, optB88-vdW and RPBE are single points on those structures. optB88-vdW is close kin to rev-vdW-DF2, so their agreement shows little, and RPBE has no dispersion, so it binds large fragments too weakly. A star marks what is adsorbed. Each fragment is alone in its cell on a clean face, where a film that grows is crowded and rough. Energies are electronic, with no zero-point energy unless they say so. The slab is Hf24Si24, with its lowest 20 atoms held, in a cell of 1.07 nm² by 22.5 Å, with a dipole correction. Its k-mesh is 2×2 shifted for structures and 3×3 for energies, which are extrapolated from a Gaussian smearing of 0.2 eV. Each energy had a search for lower electronic states. rev-vdW-DF2's also tested for a magnet, and the other methods have spin only where it found one. Free molecules and solids were relaxed in rev-vdW-DF2 too, in cells and meshes of their own, and each method has one cutoff for them and the slab. Atoms count as bonded within 1.22 times the sum of their covalent radii plus 0.1 Å, and hollows of different stacking aren't told apart. Wavenumbers are with the slab held still, so by the reduced mass the stretch of a bond to one of its atoms is too low, by up to about half where that atom is much the lighter.", "search": "The learned potential PET-MAD relaxed 32 starts, which were made by docking it at random sites. It then tried 16 changes to the lowest. Another learned potential relaxed 96 more starts. DFT relaxed 1 of the proposed structures.", "known_errors": ["Against 9 binding energies of H, O and small molecules on Ru, Rh and Ir, derived from measurements, the mean absolute error was 0.33 eV (29% of the mean size) in rev-vdW-DF2, 0.49 (43%) in r²SCAN+rVV10, 0.33 (29%) in optB88-vdW and 0.29 (25%) in RPBE. In rev-vdW-DF2, all of them were too strong. RPBE's error is mostly that of NH₃ and two alkanes, which it binds too weakly or not at all. In rev-vdW-DF2, 7 differences between them of over 0.2 eV (0.61 on average) were 25% off, and 100% had the right sign. So rev-vdW-DF2 missed our pass mark (0.2 eV and 25%, with differences under 50% off and 85% right in sign). Trends between faces are barely tested. No measured case had a halogen, a precursor or a large ligand, or was on Mo or a compound.", "A random 75 early fragments were searched again, about three times as hard and from another seed. In rev-vdW-DF2 that found a state over 0.1 eV lower (3% of a mean formation energy) in 6 of them, by at most 0.8 eV. The larger ones among them had had about 50 to 65 starts on PET-MAD, where later ones have 112."], "adsorption_energy_eV": {"reaction": "NH3(g) → NH3*", "rev-vdW-DF2": -1.31, "r²SCAN+rVV10": -1.43, "optB88-vdW": -1.32, "RPBE": -0.89, "range": "0.54 eV, 44% of their mean size (0.12 eV without RPBE)", "signs": "agree"}, "desorption": {"about": "Whole, by detailed balance with an ideal gas, assuming that every collision sticks with no barrier, on 15 sites a nm². It may react sooner. The adsorbate's atoms vibrate harmonically on a rigid slab, with imaginary modes and those under 50 cm⁻¹ raised to that, which understates the entropy of what is loosely bound.", "°C": [200, 300, 400], "rev-vdW-DF2_zero_point_change_on_adsorbing_eV": 0.1, "free_energy_of_adsorption_at_10_Pa_eV": {"rev-vdW-DF2": [-0.19, 0.02, 0.23], "r²SCAN+rVV10": [-0.31, -0.1, 0.12], "optB88-vdW": [-0.2, 0.01, 0.22], "RPBE": [0.22, 0.44, 0.65]}, "log10_rate_constant_per_s": {"rev-vdW-DF2": [2.2, 4.4, 6.0], "r²SCAN+rVV10": [1.0, 3.4, 5.1], "optB88-vdW": [2.1, 4.3, 5.9], "RPBE": [6.7, 8.1, 9.1], "range": [5.7, 4.7, 4.0], "range_without_RPBE": [1.2, 1.0, 0.9]}}, "in_rev-vdW-DF2": {"bonded": "N to 1 Hf", "bonds_to_the_slab_Å": {"N1–Hf(s)": [2.37]}, "own_bonds_Å": {"N1–H2": 1.02, "N1–H3": 1.02, "N1–H4": 1.02}, "bader_charge_e": 0.04, "bader_charges_e": {"N1": -1.1, "H2": 0.38, "H3": 0.38, "H4": 0.38}, "work_function_eV": {"clean": 4.4, "with_it": 3.6}, "d_band_centre_of_the_bonded_atoms_when_clean_eV": 1.36, "largest_move_of_a_slab_atom_Å": 0.12, "wavenumbers_cm-1": "71 83 126 314 516 543 1157 1582 1586 3332 3445 3452", "structure_Å": "N1 0.00 0.00 2.04; H2 -0.64 0.69 2.44; H3 -0.34 -0.93 2.32; H4 0.93 0.14 2.46; Hf(s) 0.05 0.16 -0.32"}, "run_times": ["a search for a fragment's poses with the learned potential PET-MAD (52 atoms): 248 s on 16 vCPUs (Intel Xeon).", "relaxations with a learned potential, and not DFT (52 atoms): 9 s on one shared H100.", "rev-vdW-DF2 relaxation of a slab, 2 runs (48 to 52 atoms): 69 to 343 s each on 16 vCPUs (Intel Xeon).", "rev-vdW-DF2 single point on a slab, with a search for lower electronic states, 3 runs (48 to 52 atoms): 25 to 341 s each on 16 vCPUs (Intel Xeon).", "r²SCAN+rVV10 single point on a slab, with a search for lower electronic states, 2 runs (48 to 52 atoms): 90 to 125 s each on 16 vCPUs (AMD EPYC).", "optB88-vdW single point on a slab, with a search for lower electronic states, 2 runs (48 to 52 atoms): 50 to 53 s each on 16 vCPUs (AMD EPYC).", "RPBE single point on a slab, with a search for lower electronic states, 2 runs (48 to 52 atoms): 24 to 49 s each on 16 vCPUs (AMD EPYC).", "rev-vdW-DF2 force constants of an adsorbate by finite differences in the DFT code (52 atoms): 1,055 s on 16 vCPUs (Intel Xeon)."]}